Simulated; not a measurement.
{"material": "phosphorene on PdSe₂", "family": "stacked monolayers of unlike semiconductors", "design": {"first": "PdSe2", "second": "phosphorene"}, "what": "The band offsets of one monolayer on another. The barrier for an electron is the second sheet's conduction edge less the first's, and for a hole the first's valence edge less the second's. Where a sheet's two faces are of different elements, the one named last faces the other sheet. A polar sheet's free structure may be given either way up. No sheet's stability was tested. Structures are Cartesian, in Å.", "method": "The programs are VASP 6.6.1 (our patched build r9) and our DFT code, both without spin polarisation. Each free sheet is relaxed in r²SCAN+rVV10 in VASP, within its structure type, after a rough relaxation in PBEsol. Its band edges against the vacuum are from HSE06 in VASP, plus a shift by spin–orbit coupling. Its r²SCAN edges, which are given for comparison, are also VASP's, without the coupling. For PdSe₂, the spin–orbit shift is from r²SCAN in VASP. For phosphorene, the spin–orbit shift is from r²SCAN in VASP. A slightly strained common cell gives the spacing, the binding and the dipole that joining makes, which is added to the offsets. The stack is relaxed in r²SCAN+rVV10 in VASP, with no dipole correction, and then in our DFT code, with a dipole correction, to forces of 0.03 eV/Å. Its binding and dipole are from single points in r²SCAN+rVV10 in our DFT code, with a dipole correction and without spin–orbit coupling. The common cell stands for a twisted or incommensurate stack, on which the spacing and binding depend. The sheets' mixing of states and screening of each other are left out, as are excitons, and an alloy is one ordered cell. The check against measurements used only VASP, with spin–orbit shifts from r²SCAN, so the steps in our DFT code are untested against measurement.", "check_against_measurements": {"summary": "No barrier for electrons was scored against a measurement in this family. Five between dichalcogenides of Mo, W or Pt were missed by 0.07 eV on average (Baranowski 2017, Li 2021, Catanzaro 2023, Zhao 2024, Zhang 2025). The one that was found for another sheet, from MoS₂ into BN, is converted from two measurements for holes that disagree (Xing 2020, Huberich 2026), and the calculation is 1.3 eV under their mean. The barrier for holes failed its check, mostly through doubtful measurements that it missed by up to 2.8 eV, as from WSe₂ into SnS₂ (Zribi 2019). It was 0.4 to 0.5 eV too small into BN from three dichalcogenides (Ulstrup 2019, Sushko 2020, Magorrian 2022), and 0.4 too large from MoSe₂ into PbI₂ (Xiao 2020). From WS₂ into GaS it is 0.97 eV, against 0.58 for stoichiometric GaS and 0.92 for a sulphur-poor film (Lu 2021). The least change below is a guess from those misses. No binding energy was checked.", "properties": {"barrier for electrons": {"bar": "unchecked", "least_change_taken_as_resolved": "0.6 eV"}}, "failed": {"barrier for holes": "an error in a change of 1.12 eV, against a bar of 0.35 and 1.07 for predicting no change, mostly through three doubtful measurements among nine"}}, "caution": "Some of these results are doubtful; see the notes after them.", "first": {"name": "PdSe2", "formula": "PdSe2", "structure_type": "pentagons, like PdSe₂", "edges_against_the_facing_vacuum_eV": {"r2SCAN": {"valence": -5.602, "conduction": -3.962}, "HSE06": {"valence": -6.01, "conduction": -3.734}, "HSE06_with_spin_orbit_shift": {"valence": -6.001, "conduction": -3.749}}, "edges_in_this_cell's_zone": ["0.42 Å⁻¹ from Γ", "0.58 Å⁻¹ from Γ"], "gap_eV": 2.252, "least_direct_gap_eV": 2.351, "vacuum_rise_from_far_to_facing_side_eV": 0.0, "before_relaxing": {"symbols": ["Pd", "Pd", "Se", "Se", "Se", "Se"], "cell": [[5.7498, 0.0, 0.0], [0.0, 5.8793, 0.0], [0.0, 0.0, 15.3986]], "positions": [[0.0, 0.0, 7.6993], [2.8749, 2.93965, 7.6993], [2.242422, -0.67612, 7.0], [-2.242422, 0.67612, 8.3986], [0.632478, 2.26353, 7.0], [-0.632478, -2.26353, 8.3986]]}, "relaxed": {"symbols": ["Pd", "Pd", "Se", "Se", "Se", "Se"], "cell": [[5.646176, 0.0, 0.0], [0.0, 5.847984, 0.0], [0.0, 0.0, 15.520992]], "positions": [[0.0, 0.0, 7.760496], [2.823088, 2.923992, 7.760496], [2.21653, 5.15414, 7.0], [3.429645, 0.693845, 8.520992], [0.606557, 2.230148, 7.0], [5.039618, 3.617837, 8.520992]]}}, "second": {"name": "phosphorene", "formula": "P", "structure_type": "puckered, like black phosphorus", "edges_against_the_facing_vacuum_eV": {"r2SCAN": {"valence": -5.189, "conduction": -4.121}, "HSE06": {"valence": -5.442, "conduction": -3.887}, "HSE06_with_spin_orbit_shift": {"valence": -5.441, "conduction": -3.887}}, "edges_in_this_cell's_zone": ["0.09 Å⁻¹ from Γ", "Γ"], "gap_eV": 1.554, "least_direct_gap_eV": 1.555, "vacuum_rise_from_far_to_facing_side_eV": 0.0, "before_relaxing": {"symbols": ["P", "P", "P", "P"], "cell": [[3.2956, 0.0, 0.0], [0.0, 4.5368, 0.0], [0.0, 0.0, 16.0972]], "positions": [[0.0, 0.362944, 9.0972], [1.6478, 1.905456, 9.0972], [1.6478, 2.631344, 7.0], [0.0, -0.362944, 7.0]]}, "relaxed": {"symbols": ["P", "P", "P", "P"], "cell": [[3.280529, 0.0, 0.0], [0.0, 4.582374, 0.0], [0.0, 0.0, 16.082284]], "positions": [[0.0, 0.414175, 9.082284], [1.640265, 1.877012, 9.082284], [1.640265, 2.705361, 7.0], [0.0, 4.168199, 7.0]]}}, "alignment": "type I, with both carriers lowest in phosphorene", "barriers_from_first_into_second_eV": {"electron": -0.163, "hole": -0.536}, "stack": {"principal_strains": [[0.0139, -0.0015], [0.0015, -0.0133]], "spacing_A": 3.2, "rigid_binding_meV_per_A2": 18.06, "rise_of_second_sheet_by_the_dipole_eV": -0.024, "before_relaxing": {"symbols": ["Pd", "Pd", "Se", "Se", "Se", "Se", "Pd", "Pd", "Se", "Se", "Se", "Se", "Pd", "Pd", "Se", "Se", "Se", "Se", "Pd", "Pd", "Se", "Se", "Se", "Se", "Pd", "Pd", "Se", "Se", "Se", "Se", "Pd", "Pd", "Se", "Se", "Se", "Se", "Pd", "Pd", "Se", "Se", "Se", "Se", "Pd", "Pd", "Se", "Se", "Se", "Se", "P", "P", "P", "P", "P", "P", "P", "P", "P", "P", "P", "P", "P", "P", "P", "P", "P", "P", "P", "P", "P", "P", "P", "P", "P", "P", "P", "P", "P", "P", "P", "P", "P", "P", "P", "P", "P", "P", "P", "P", "P", "P", "P", "P", "P", "P", "P", "P", "P", "P", "P", "P", "P", "P", "P", "P", "P", "P", "P", "P", "P", "P", "P", "P", "P", "P", "P", "P", "P", "P", "P", "P"], "cell": [[11.281784, 0.0, 0.0], [5.50113, 23.701839, 0.0], [0.0, 0.0, 20.951276]], "positions": [[11.176962, 17.776379, 7.760496], [8.373987, 14.813649, 7.760496], [8.993302, 12.553956, 7.0], [7.754672, 17.073342, 8.520992], [10.584298, 15.516685, 7.0], [6.163676, 14.110612, 8.520992], [11.211903, 11.850919, 7.760496], [8.408927, 8.888189, 7.760496], [9.028242, 6.628496, 7.0], [7.789613, 11.147882, 8.520992], [10.619238, 9.591226, 7.0], [6.198617, 8.185152, 8.520992], [11.246843, 5.92546, 7.760496], [8.443868, 2.96273, 7.760496], [9.063183, 0.703036, 7.0], [7.824554, 5.222422, 8.520992], [10.654179, 3.665766, 7.0], [6.233558, 2.259693, 8.520992], [5.53607, 17.776379, 7.760496], [14.014879, 14.813649, 7.760496], [3.35241, 12.553956, 7.0], [13.395565, 17.073342, 8.520992], [4.943406, 15.516685, 7.0], [11.804568, 14.110612, 8.520992], [5.571011, 11.850919, 7.760496], [2.768035, 8.888189, 7.760496], [3.38735, 6.628496, 7.0], [13.430505, 11.147882, 8.520992], [4.978346, 9.591226, 7.0], [11.839509, 8.185152, 8.520992], [5.605951, 5.92546, 7.760496], [2.802976, 2.96273, 7.760496], [3.422291, 0.703036, 7.0], [2.183662, 5.222422, 8.520992], [5.013287, 3.665766, 7.0], [0.592666, 2.259693, 8.520992], [5.640892, 0.0, 7.760496], [8.339046, 20.739109, 7.760496], [8.958361, 18.479415, 7.0], [7.719732, 22.998801, 8.520992], [10.549357, 21.442145, 7.0], [6.128736, 20.036072, 8.520992], [0.0, 0.0, 7.760496], [13.979938, 20.739109, 7.760496], [14.599253, 18.479415, 7.0], [13.360624, 22.998801, 8.520992], [16.190249, 21.442145, 7.0], [11.769628, 20.036072, 8.520992], [9.357462, 2.565507, 11.868992], [7.214007, 3.041569, 11.868992], [6.537017, 2.565508, 13.951276], [6.289387, 0.408031, 13.951276], [11.113526, 23.633808, 11.868992], [3.468941, 0.408031, 11.868992], [8.293081, 23.633809, 13.951276], [8.045452, 21.476332, 13.951276], [11.206701, 7.832582, 11.868992], [9.063246, 8.308644, 11.868992], [8.386256, 7.832583, 13.951276], [8.138626, 5.675106, 13.951276], [7.461636, 5.199045, 11.868992], [5.31818, 5.675106, 11.868992], [4.64119, 5.199046, 13.951276], [4.393561, 3.041568, 13.951276], [3.71657, 2.565507, 11.868992], [1.573115, 3.041569, 11.868992], [0.896125, 2.565508, 13.951276], [0.648495, 0.408031, 13.951276], [16.754418, 23.633808, 11.868992], [9.109833, 0.408031, 11.868992], [13.933973, 23.633809, 13.951276], [13.686344, 21.476332, 13.951276], [13.05594, 13.099657, 11.868992], [10.912485, 13.575719, 11.868992], [10.235495, 13.099658, 13.951276], [9.987865, 10.942181, 13.951276], [9.310875, 10.46612, 11.868992], [7.167419, 10.942182, 11.868992], [6.490429, 10.466121, 13.951276], [6.2428, 8.308644, 13.951276], [5.565809, 7.832582, 11.868992], [3.422354, 8.308644, 11.868992], [2.745364, 7.832583, 13.951276], [2.497734, 5.675106, 13.951276], [1.820744, 5.199045, 11.868992], [10.959072, 5.675106, 11.868992], [10.282082, 5.199046, 13.951276], [10.034453, 3.041568, 13.951276], [14.905179, 18.366733, 11.868992], [12.761724, 18.842794, 11.868992], [12.084734, 18.366734, 13.951276], [11.837105, 16.209256, 13.951276], [11.160114, 15.733195, 11.868992], [9.016658, 16.209257, 11.868992], [8.339668, 15.733196, 13.951276], [8.092039, 13.575719, 13.951276], [7.415048, 13.099657, 11.868992], [5.271593, 13.575719, 11.868992], [4.594603, 13.099658, 13.951276], [4.346973, 10.942181, 13.951276], [3.669983, 10.46612, 11.868992], [12.808311, 10.942182, 11.868992], [12.131321, 10.466121, 13.951276], [11.883692, 8.308644, 13.951276], [13.009353, 21.00027, 11.868992], [10.865897, 21.476332, 11.868992], [10.188907, 21.000271, 13.951276], [9.941278, 18.842794, 13.951276], [9.264287, 18.366733, 11.868992], [7.120832, 18.842794, 11.868992], [6.443842, 18.366734, 13.951276], [6.196213, 16.209256, 13.951276], [5.519222, 15.733195, 11.868992], [14.65755, 16.209257, 11.868992], [13.98056, 15.733196, 13.951276], [13.732931, 13.575719, 13.951276], [7.368461, 21.00027, 11.868992], [16.506789, 21.476332, 11.868992], [15.829799, 21.000271, 13.951276], [15.58217, 18.842794, 13.951276]]}, "relaxed": {"symbols": ["Pd", "Pd", "Se", "Se", "Se", "Se", "Pd", "Pd", "Se", "Se", "Se", "Se", "Pd", "Pd", "Se", "Se", "Se", "Se", "Pd", "Pd", "Se", "Se", "Se", "Se", "Pd", "Pd", "Se", "Se", "Se", "Se", "Pd", "Pd", "Se", "Se", "Se", "Se", "Pd", "Pd", "Se", "Se", "Se", "Se", "Pd", "Pd", "Se", "Se", "Se", "Se", "P", "P", "P", "P", "P", "P", "P", "P", "P", "P", "P", "P", "P", "P", "P", "P", "P", "P", "P", "P", "P", "P", "P", "P", "P", "P", "P", "P", "P", "P", "P", "P", "P", "P", "P", "P", "P", "P", "P", "P", "P", "P", "P", "P", "P", "P", "P", "P", "P", "P", "P", "P", "P", "P", "P", "P", "P", "P", "P", "P", "P", "P", "P", "P", "P", "P", "P", "P", "P", "P", "P", "P"], "cell": [[11.281784, 0.0, 0.0], [5.50113, 23.701839, 0.0], [0.0, 0.0, 20.949443]], "positions": [[10.803881, 17.512787, 7.865313], [8.007384, 14.55387, 7.851813], [8.627356, 12.308622, 7.088617], [7.378501, 16.801077, 8.598685], [10.204077, 15.280387, 7.086264], [5.791509, 13.847222, 8.557085], [10.828824, 11.587018, 7.867901], [8.022589, 8.62766, 7.893183], [8.641748, 6.389489, 7.12149], [7.415667, 10.893456, 8.593771], [10.222141, 9.343732, 7.115497], [5.800087, 7.914137, 8.600742], [10.847347, 5.657984, 7.865765], [8.060604, 2.690248, 7.831748], [8.692559, 0.461182, 7.047763], [7.422166, 4.929782, 8.570631], [10.264612, 3.418439, 7.083355], [5.844652, 1.976885, 8.561724], [5.162988, 17.512786, 7.865313], [13.648275, 14.55387, 7.851812], [2.986465, 12.308621, 7.088619], [13.019393, 16.801077, 8.598684], [4.563185, 15.280387, 7.086264], [11.4324, 13.847222, 8.557084], [5.187932, 11.587018, 7.867902], [2.381698, 8.62766, 7.893184], [3.000855, 6.389488, 7.12149], [13.056558, 10.893457, 8.59377], [4.58125, 9.343732, 7.115499], [11.440978, 7.914137, 8.600743], [5.206455, 5.657985, 7.865764], [2.419712, 2.690249, 7.83175], [3.051667, 0.461182, 7.047763], [1.781274, 4.92978, 8.570631], [4.623719, 3.418439, 7.083355], [0.203762, 1.976885, 8.561724], [5.257098, -0.269383, 7.812258], [7.971861, 20.472455, 7.832057], [8.593337, 18.223588, 7.102685], [7.3424, 22.73028, 8.526366], [10.174552, 21.180073, 7.064478], [5.759409, 19.769319, 8.569234], [-0.383793, -0.269383, 7.812256], [13.612753, 20.472456, 7.832058], [14.234228, 18.223589, 7.102686], [12.983292, 22.73028, 8.526366], [15.815444, 21.180073, 7.064477], [11.400301, 19.76932, 8.569235], [9.636879, 2.808927, 11.752595], [7.489304, 3.269448, 11.798181], [6.805735, 2.724308, 13.869582], [6.550986, 0.550409, 13.785664], [11.38849, 23.862502, 11.673953], [3.733875, 0.625388, 11.645455], [8.556203, 23.801154, 13.730525], [8.297376, 21.630066, 13.709349], [11.49109, 8.05515, 11.985491], [9.331886, 8.465833, 11.918377], [8.663442, 8.019279, 14.03069], [8.411116, 5.833435, 14.037494], [7.75637, 5.444569, 11.925891], [5.602989, 5.882824, 11.896199], [4.91716, 5.352685, 13.973094], [4.657638, 3.176302, 13.876502], [3.995986, 2.808927, 11.752595], [1.848412, 3.269447, 11.798181], [1.164842, 2.724306, 13.869582], [0.910094, 0.550411, 13.785662], [17.029383, 23.862502, 11.673955], [9.374768, 0.625386, 11.645456], [14.197094, 23.801152, 13.730525], [13.93827, 21.630067, 13.709348], [13.279963, 13.222934, 11.819144], [11.126849, 13.669895, 11.857909], [10.472883, 13.307448, 13.974982], [10.226518, 11.123476, 13.998204], [9.55784, 10.642697, 11.894086], [7.395547, 11.048299, 11.949613], [6.741265, 10.668124, 14.069307], [6.507828, 8.477649, 14.095478], [5.850198, 8.055151, 11.985491], [3.690995, 8.465832, 11.918376], [3.02255, 8.019278, 14.03069], [2.770224, 5.833435, 14.037495], [2.115478, 5.444568, 11.92589], [11.243881, 5.882823, 11.896198], [10.558052, 5.352686, 13.973094], [10.298532, 3.176302, 13.876502], [15.138942, 18.504763, 11.584437], [12.986117, 18.988274, 11.607054], [12.319655, 18.561498, 13.711611], [12.077163, 16.390736, 13.776373], [11.394455, 15.848408, 11.704489], [9.244318, 16.315952, 11.674436], [8.58356, 15.944364, 13.795979], [8.324531, 13.770898, 13.89364], [7.639072, 13.222932, 11.819144], [5.485956, 13.669895, 11.857909], [4.831991, 13.307448, 13.974982], [4.585628, 11.123475, 13.998205], [3.916951, 10.642698, 11.894086], [13.036438, 11.0483, 11.94961], [12.382157, 10.668125, 14.06931], [12.148719, 8.477647, 14.095478], [13.266618, 21.174013, 11.612053], [11.115739, 21.679296, 11.604025], [10.440156, 21.175809, 13.691556], [10.17513, 19.007128, 13.676667], [9.49805, 18.504763, 11.584439], [7.345226, 18.988274, 11.607053], [6.678764, 18.561497, 13.71161], [6.436271, 16.390737, 13.776375], [5.753563, 15.848409, 11.704489], [14.885211, 16.315952, 11.674437], [14.224453, 15.944364, 13.795979], [13.965422, 13.770897, 13.893639], [7.625726, 21.174013, 11.612052], [5.474846, 21.679297, 11.604025], [16.081046, 21.17581, 13.691555], [15.816021, 19.007128, 13.676667]]}}, "notes_on_the_results": {"warnings": ["One barrier is too near zero for this method to settle the type of alignment.", "In this cell phosphorene ripples by 0.4 Å from crest to trough, in r²SCAN+rVV10. The spacing is between the faces' mean heights, and the binding is against the sheets held in that shape. The cell compresses that sheet, which probably enlarges the ripple."]}, "run_times": ["relaxation in r²SCAN+rVV10, in our DFT code (120 atoms): 104 s on 16 vCPUs (AMD EPYC).", "single point in r²SCAN+rVV10, in our DFT code, 3 runs (48 to 120 atoms): 11 to 41 s each on 16 vCPUs (AMD EPYC)."]}